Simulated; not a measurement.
{"material": "amorphous Si₇₂Ca₁₇Y₁₁ oxynitride with 59% N", "nominal_atomic_percent": {"Ca": 7.17, "N": 34.11, "O": 23.71, "Si": 30.37, "Y": 4.64}, "how_its_cells_were_made": "The learned potential PET-MAD-S 1.6 cooled 6 melts of about 100 atoms (starting temperature 3700 to 4200 K) at 81 to 92 K/ps, with its pressure corrected to DFT's, to 45% of their starting temperature, and then to 300 K in a few ps. VASP, in r²SCAN+rVV10 without spin, then relaxed each glass's atoms and volume at 0 K. Springs kept the hot anions from pairing. So fast a quench leaves more disorder than a real glass has, and the composition may really crystallise or unmix.", "cells": 6, "density": {"method": "The volume that VASP's r²SCAN+rVV10 gave after the learned potential's quench.", "known_error": "It was 4% from the measured density (root mean square) in 45 oxide glasses and dense films.", "g_per_cm3": 3.18}, "thermal_conductivity": {"method": "Calculated by the harmonic theory of Allen and Feldman, in r²SCAN+rVV10 without spin, by our plane-wave PAW DFT code. That relaxed each cell's atoms again at its volume, to 0.003 eV/Å, and found its force constants by perturbation theory, at 500 eV and Γ. They were interpolated to 4×4×4 wavevectors, with the long-ranged forces of the Born charges. A mode's diffusivity sums its couplings to the others by the heat flux, and we gave that sum's delta function a Gaussian's standard deviation of 1.5 meV, which is four spacings of the lower half of the modes. The modes have Bose–Einstein statistics, and the structure is frozen at every temperature. Anharmonicity, the long free paths of sound waves, any electrons' heat and a film's interfaces are left out.", "known_error": "It usually reads low, and it failed its check on films. For about 55 bulk oxide glasses at room temperature, it gave a median 0.8 of the measured value, and 0.65 to 1.1 for eight in ten. About a quarter of those were measured as diffusivities, which we multiplied by our own heat capacities. For 19 oxide and nitride films the median was 0.8 too, but that range was 0.5 to 1.6, and it predicted the changes between one laboratory's films no better than assuming none. In–Zn and In–Ga–Zn oxides read 0.45 to 0.75, and no oxide of Hf or Zr could be checked. Other temperatures are nearly unchecked, and the cold values can be much lower still, as Si₃N₄'s was at 100 K.", "numerical_tests": "In tests on three to fourteen oxide cells each, other k-points, a higher cutoff or HSE06 moved the value at 300 K by under 2%. Twice the atoms moved Al₂O₃'s by 2%, and SiO₂'s by −1 ± 8%. VASP's force constants, with our own sum, agreed within 3% in two cells.", "cautions": ["Some of these results are doubtful; see the notes after them."], "at_300_k_w_per_m_k": 0.966, "its_standard_error_over_the_cells": 0.02, "by_cell_at_300_k_w_per_m_k": {"1": 0.951, "2": 1.01, "3": 1.01, "4": 0.875, "5": 0.98, "6": 0.972}, "thermal_diffusivity_at_300_k_mm2_per_s": 0.473, "by_temperature_w_per_m_k": {"100 K": 0.424, "150 K": 0.629, "200 K": 0.778, "250 K": 0.886, "300 K": 0.966, "400 K": 1.07, "500 K": 1.14, "600 K": 1.18}, "notes_on_the_results": {"cautions": ["In cell 2, some interpolated modes away from Γ are imaginary, and are left out."]}}, "minimum_thermal_conductivity": {"method": "Cahill and Pohl's formula, for comparison, with the speeds of sound from Voigt's averages of VASP's r²SCAN+rVV10 elastic constants. For those a learned potential proposed how the ions follow a strain.", "known_error": "For about 75 oxides and nitrides, the value at 300 K was a median 1.0 times the measured one, and 0.7 to 1.6 for eight in ten. Such cells' Young's moduli average about a fifth under the measured ones, so the speeds are probably a tenth low.", "longitudinal_and_transverse_speeds_km_per_s": [7.38, 4.16], "at_300_k_w_per_m_k": 1.3, "at_high_temperature_w_per_m_k": 1.6}, "thermodynamics": {"method": "Our harmonic sums over the same r²SCAN+rVV10 modes of our DFT code, at constant volume.", "known_error": "They weren't checked against measurements. They leave out anharmonicity, expansion, the glass transition and the configurational entropy.", "heat_capacity_j_per_g_k": {"100 K": 0.215, "150 K": 0.35, "200 K": 0.465, "250 K": 0.562, "300 K": 0.641, "400 K": 0.757, "500 K": 0.833, "600 K": 0.884}, "vibrational_entropy_at_300_k_j_per_k_and_mole_of_atoms": 14.0, "zero_point_energy_mev_per_atom": 96.9}, "vibrations": {"method": "Our sums over the same harmonic r²SCAN+rVV10 modes and Allen–Feldman diffusivities of our DFT code, with the cells pooled. A participation ratio is 1 where all atoms share a mode's energy equally.", "known_error": "They weren't checked against measurements. In four cells of various glasses, VASP's wavenumbers agreed within about 5 cm⁻¹ (root mean square). So small a cell describes the lowest band poorly, and overstates a localised mode's participation ratio.", "columns": ["per cent of the modes", "their mean diffusivity in mm²/s", "per cent of the conductivity at 300 K", "their mean participation ratio at Γ", "per cent of the infrared intensity at Γ, by the Born charges of every cell"], "by_wavenumber_per_cm": {"0 to 100": [4.0, 0.915, 12.4, 0.16, 0.6], "100 to 200": [12.9, 0.595, 24.9, 0.27, 2.9], "200 to 300": [13.3, 0.543, 21.9, 0.43, 3.9], "300 to 400": [12.9, 0.487, 17.0, 0.47, 4.6], "400 to 500": [11.9, 0.409, 11.5, 0.43, 8.2], "500 to 600": [8.1, 0.31, 5.0, 0.37, 6.8], "600 to 700": [6.8, 0.223, 2.4, 0.28, 5.3], "700 to 800": [6.7, 0.184, 1.6, 0.25, 12.4], "800 to 900": [7.0, 0.184, 1.3, 0.2, 18.8], "900 to 1000": [7.0, 0.193, 1.0, 0.17, 18.4], "1000 to 1100": [5.8, 0.221, 0.7, 0.15, 12.0], "1100 to 1200": [2.9, 0.157, 0.2, 0.07, 4.7], "1200 to 1300": [0.6, 0.078, 0.0, 0.04, 1.2], "1300 to 1400": [0.1, 0.011, 0.0, 0.02, 0.2]}}, "dielectric_response": {"method": "Perturbation theory in r²SCAN+rVV10 by our DFT code, on a shifted 2×2×2 mesh, with the ions' part from the harmonic modes at Γ. One soft mode can dominate that part in a cell, so these are medians over every cell.", "known_error": "These weren't themselves checked against measurements. In 356 oxide cells both constants were a median 2% above those of a method in VASP, whose static constant erred by about 25% against measured oxides. That one was 1.6 to 1.8 times too high for five of nine films with much La or Zr, and only 0.4 to 0.6 of the four highest measured constants, those of Nb₂O₅, SrTa₂O₆, LaLuO₃ and a bismuth borate.", "electronic_dielectric_constant": 3.6, "static_dielectric_constant": 10.9, "mean_born_charges_e": {"Ca": 2.47, "N": -2.38, "O": -2.03, "Si": 3.13, "Y": 3.59}}, "run_times": ["r²SCAN+rVV10 relaxation, perturbation theory with a field and Allen–Feldman sums in our DFT code, 6 runs (97 to 102 atoms): 323 to 438 s each on 16 vCPUs (AMD EPYC)."]}